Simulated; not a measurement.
{"formula": "La4PtZn3", "space_group": "P4/mmm", "property": "relaxed structure and formation energy", "method": {"name": "r²SCAN", "program": "dft", "known_error": "On alloys and other crystals with few anions or none in our tests, it missed measured formation enthalpies by 0.05 eV per atom and volumes by 1.5% on average. Its competing phases and elements may have used any of our builds. Put on one zero, their energies agreed within 0.13 meV per atom in nine of ten, but about one magnetic run in fifty ended in another state."}, "notes": ["A learned potential took the relaxation's first steps, and DFT finished it. No distortion of lower symmetry was looked for, except any that an order of spins or orbitals brings, so the crystal may be unstable against one.", "The values with spin–orbit coupling rest on a further run, with no atom moved. All the others leave it out.", "The hull is built from a list of measured and predicted phases of these elements, in the same method. Most of those were relaxed by a learned potential and then loosely by DFT, which in a few left the potential's cell as it was.", "In our tests the cohesive energies of 22 transition metals missed by 0.4 eV per atom on average, and a compound carries its elements' errors in proportion.", "The states at the Fermi level are averaged over about 0.1 eV.", "A label such as La1 counts that element's sites, in the structure's order.", "The formation energy is relative to double hcp La, fcc Pt and hcp Zn.", "Our list of phases has no other structure of this formula, so none was compared."], "structure": {"cell": {"a": 3.742, "c": 14.839}, "sites": [["La", "2g", 0, 0, 0.1167], ["La", "2g", 0, 0, 0.3737], ["Pt", "1c", 0.5, 0.5, 0], ["Zn", "1d", 0.5, 0.5, 0.5], ["Zn", "2h", 0.5, 0.5, 0.2506]], "relaxed_in": "r²SCAN", "before_relaxation": {"source": "a calculated one from the Alexandria database", "space_group": "P4/mmm", "cell": {"a": 3.757, "c": 14.843}, "sites": [["La", "2g", 0, 0, 0.1162], ["La", "2g", 0, 0, 0.3733], ["Pt", "1c", 0.5, 0.5, 0], ["Zn", "1d", 0.5, 0.5, 0.5], ["Zn", "2h", 0.5, 0.5, 0.2506]]}}, "values": {"formation_energy_eV_per_atom": -0.537, "energy_above_hull_meV_per_atom": 42, "cohesive_energy_eV_per_atom": 3.76, "band_gap_eV": 0.0, "states_at_fermi_level_per_eV_per_atom": 0.87, "unenhanced_sommerfeld_coefficient_mJ_per_K2_per_mol_of_atoms": 2.05, "density_g_per_cm3": 7.57, "volume_Å3_per_atom": 25.98, "magnetic_order": "none", "formation_energy_with_spin_orbit_eV_per_atom": -0.529, "band_gap_with_spin_orbit_eV": 0.0, "states_at_fermi_level_with_spin_orbit_per_eV_per_atom": 0.85, "dimensions_of_bonding": 3, "is_polar": false, "nearest_neighbours_Å": {"La–Pt": 3.16, "La–Zn": 3.22}, "neighbours": {"La1": "4 Pt at 3.16 Å, 4 Zn at 3.31 Å and 6 La (1 at 3.46, 4 at 3.74 and 1 at 3.81 Å)", "La2": "8 Zn (4 at 3.22 and 4 at 3.24 Å) and 6 La (4 at 3.74, 1 at 3.75 and 1 at 3.81 Å)", "Pt": "8 La at 3.16 Å [cube]", "Zn1": "8 La at 3.24 Å", "Zn2": "8 La (4 at 3.22 and 4 at 3.31 Å)"}, "shortest_distances_of_other_pairs_Å": {"Zn–Zn": 3.7, "Pt–Zn": 3.72, "Pt–Pt": 3.74}, "lowest_mixture_of_other_formulas": [{"formula": "LaZn2", "space_group": "Imma", "share_of_atoms": 0.5, "formation_energy_eV_per_atom": -0.4, "structure_is_from": "the Materials Project"}, {"formula": "La7Pt3", "space_group": "P6_3mc", "share_of_atoms": 0.417, "formation_energy_eV_per_atom": -0.844, "structure_is_from": "the Materials Project"}, {"formula": "LaZn", "space_group": "Pm-3m", "share_of_atoms": 0.083, "formation_energy_eV_per_atom": -0.329, "structure_is_from": "the Materials Project"}], "energy_above_that_mixture_meV_per_atom": 42}, "notes_on_the_results": {"notes": ["The relaxed crystal is itself among the listed phases, one from Alexandria.", "No lower state came from starting with parallel or opposed spins."]}, "run_times": {"relaxation_and_ground_state": ["The learned potential PET-MAD, first guess at the structure, which DFT may not use (8 atoms): 13 s on 4 vCPUs (AMD EPYC).", "r²SCAN single point, 16 runs: from 10 s (8 atoms, 196 k-points, light settings) to 87 s (8 atoms, 196 k-points, spin-polarised, light settings) on 4 vCPUs (AMD EPYC), summing to 9.8 min.", "r²SCAN single point, 2 runs (16 atoms, spin-polarised, light settings): 11 s (100 k-points) and 21 s (128 k-points) on 16 vCPUs (AMD EPYC).", "r²SCAN relaxation (8 atoms, 196 k-points, 4 steps): 21 s on 4 vCPUs (AMD EPYC).", "r²SCAN single point with band energies (8 atoms, 256 k-points, bands at 123 k-points): 9 s on 16 vCPUs (AMD EPYC).", "r²SCAN single point with density of states (8 atoms, 98 k-points, 784-point k-mesh for the density of states): 24 s on 4 vCPUs (AMD EPYC).", "r²SCAN+SOC single point with density of states (8 atoms, 98 k-points, 784-point k-mesh for the density of states): 24 s on 16 vCPUs (AMD EPYC).", "Together these used 61 vCPU-minutes."]}}